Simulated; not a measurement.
{"formula": "Ag5BiF8", "space_group": "I-4", "property": "large polarons", "method": {"name": "r²SCAN, by Fröhlich's model and Feynman's solution of it, from the band masses, the Born charges and the vibrations at Γ", "program": "dft", "known_error": "In our tests on six simple semiconductors and halides, the electrons' coupling lay within 20% of the value that follows from measurements in five (listed by Devreese, arXiv:cond-mat/0004497) and was half of it in CuCl (whose measured phonon we took from memory), and holes, edges of d or f bands and compounds of Pb, Bi or Po weren't tested."}, "notes": ["Spin–orbit coupling is left out. Where an edge is made of the levels of Bi, other than s levels, it can change that carrier's mass severalfold, and the other values change with the mass.", "Masses are in electron masses, at the polar phonons' energy from each band edge, and α is the Fröhlich coupling. The model leaves out short-range forces, which can trap a carrier whatever its α.", "Here k is in the reciprocal vectors of the cell that is given.", "The remaining notes are on the crystal's structure and ground state.", "r²SCAN puts Cu's and Ag's filled d levels too high, so such a compound's gap is typically 1 to 2 eV too narrow, and can close."], "caution": "Some of these results are doubtful; see the notes after them.", "structure": {"cell": {"a": 7.301, "c": 7.365}, "sites": [["Ag", "2a", 0, 0, 0], ["Ag", "8g", 0.0927, 0.2504, 0.6635], ["Bi", "2c", 0, 0.5, 0.25], ["F", "8g", 0.0478, 0.3214, 0.9834], ["F", "8g", 0.0706, 0.2009, 0.3345]], "relaxed_in": "r²SCAN", "starting_structure": "a guess, made by putting other elements into another crystal's structure, and relaxing or resizing it with learned potentials"}, "values": {"electron_frohlich_coupling": 6.56, "electron_polaron_binding_meV": null, "electron_polaron_mass_m_e": null, "hole_frohlich_coupling": null, "hole_polaron_binding_meV": null, "hole_polaron_mass_m_e": null, "mean_longitudinal_polar_phonon_meV": 35}, "ground_state": {"method": "r²SCAN", "program": "dft", "energy_above_hull_meV_per_atom": 1, "magnetic_order": "none"}, "notes_on_the_results": {"notes": ["ε∞ is 3.83 and ε₀ is 17.1, and 1/ε∞ − 1/ε₀, as a mean over directions, is 0.202. The longitudinal polar modes that screen most lie between 31 and 42 meV.", "Electrons, at Γ: the conductivity mass is 2.3, and α uses ⟨√m⟩² = 2.5. Summed over the polar modes, α is 6.56, and with a mean phonon of 35 meV the length √(ħ/2mω) is 6.6 Å. The polaron is bound by 262 meV, and its mass is 45. With the band's anisotropy, the coupling is taken to add to the polaron's mass as α = 7.40 would in a round band. By direction and band, the masses run from about 1.6 to 6.0 or more, so one mass stands for them only roughly. The polaron's binding and mass count as no value, since so strongly coupled a carrier may well trap itself and hop, which a large polaron's model doesn't describe.", "Holes, at the zone-boundary point k = (0.5, 0.5, 0.5): the conductivity mass is 8.9, and α uses ⟨√m⟩² = 12. Summed over the polar modes, α is 14.55, and with a mean phonon of 35 meV the length √(ħ/2mω) is 3.0 Å. The polaron is bound by 878 meV, and its mass is 150000. With the band's anisotropy, the coupling is taken to add to the polaron's mass as α = 30.72 would in a round band. By direction and band, the masses run from about 3.5 to 250 or more, so one mass stands for them only roughly. The polaron's binding and mass are unsure, since so strongly coupled a carrier may well trap itself and hop, which a large polaron's model doesn't describe. None of these numbers for the holes counts as a value, since in r²SCAN another valley at a point near k = (0.33, 0.62, 0), or a flat stretch of the band, lies within 0.05 eV of their edge, and the model leaves that out.", "The stiffness against its softest strain is too small, or too uncertain, to tell whether the structure is mechanically stable."]}, "run_times": {"this_property": ["r²SCAN DFPT Γ-point phonons, permittivity and Born charges with their ground state (14 atoms, 72 k-points, further k-points of its own for the field's response): 75 s on 16 vCPUs (Intel Xeon).", "r²SCAN single point with band energies, 3 runs (14 atoms, 4×4×4 k-mesh): from 6 s (bands at 15 k-points) to 11 s (bands at 49 k-points) on 4 vCPUs (AMD EPYC), summing to 26 s.", "r²SCAN single point with band energies (14 atoms, 4×4×4 k-mesh, bands at 98 k-points): 13 s on 16 vCPUs (Intel Xeon).", "Together these used 25 vCPU-minutes."]}}